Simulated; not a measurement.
{"material": "AlN with B on 2.08% of the cation sites, stress-free", "wanted": "its permittivity, stiffness and piezoelectric constants", "series": ["Wurtzites with 1 B on cation sites, in a cell of 48 formula units, stress-free: the host changes", "AlN with n B on cation sites, in a cell of 48 formula units, stress-free: the number n changes"], "method": "Plane-wave PAW DFT in our DFT code, at 0 K, in a neutral periodic cell of 48 formula units, Al47BN48, with a smooth cutoff centred at 570 eV (510 in HSE06). Structures were searched with the learned potential PET-MAD, and relaxed on the forces of r²SCAN+rVV10. The cations are in one fixed quasi-random arrangement. The cell's a and c are relaxed, and it keeps its hexagonal shape. Values in r²SCAN, PBEsol, LDA and HSE06 are each relaxed again in that functional, on its own lattice. Gaps are between the last filled and the first empty level on four k-points that include Γ, after a search for lower electronic states. Optical permittivities and Born charges are by perturbation theory, on k-points that our DFT code refines. The ions' harmonic response, the stiffness and the Berry phases are by finite differences on the k-point (¼, ¼, ¼), and in HSE06 on those four points.", "definitions": "Permittivities are relative and at fixed strain, stiffnesses are at fixed field, and piezoelectric constants are the proper ones. All are those of one domain, with no part from moving walls, hopping defects or a change of phase. Axis 3 is c, from a cation to the anion that it bonds along c, and the tensors are averaged about it. d33f = e33/C33 and e31f = e31 − e33·C13/C33 are a clamped film's, kt² = e33²/(e33² + ε₀·ε33·C33), and the sound speed is the longitudinal one at open circuit. The effective polar frequency is that at which one vibration with all the Born charges' strength would give the ions' part of the permittivity. The shifts are means along axis 3, for a field or a strain along it, and linearity is tested only there. Coordinations are Hoppe's effective ones.", "known_errors": ["Mean errors of r²SCAN+rVV10 against measurements at room temperature, with marks that were set beforehand: undoped wurtzites' stiffness, 5% on 15 values (mark 10%); undoped wurtzites' piezoelectric constants, 17% on 6 values (mark 20%); undoped wurtzites' static permittivity, 8% on 5 values (mark 15%); AlScN's stiffness, 5% on 14 values (mark 10%) and 8% on 6 changes with doping (mark 50%); AlScN's piezoelectric constants e, 10% on 11 values (mark 20%) and 22% on 2 changes with doping (mark 50%); AlScN's piezoelectric constants d, 13% on 7 values (mark 30%); d33 in wurtzite alloys other than AlScN, 57% on 4 values (mark 30%), which misses; their gain in d33, 37% on 6 changes with doping (mark 50%); AlN alloys' coupling, 36% on 7 values (mark 30%) and 65% on 2 changes with doping (mark 50%), which misses; AlN alloys' sound speed, 6% on 5 values (mark 7%) and 20% on 3 changes with doping (mark 50%); AlN alloys' static permittivity, 19% on 8 values (mark 20%); wurtzites' optical permittivity, 12% on 11 values (mark 10%) and 37% on 5 changes with doping (mark 50%), which misses.", "For AlN and its alloys alone, the sizes were off by these amounts: static permittivity −35 to +15% (9 values); constants e −13 to +24% (14 values); constants d −22 to +28% (9 values); coupling −4 to +94% (7 values); stiffness −16 to +14% (19 values); optical permittivity −6 to −3% (3 values).", "Most alloys' measured values are films' or resonators', and laboratories differ by up to about half, so that error may not all be the method's. Strained films, GaN's piezoelectric constants and hosts other than AlN, GaN and ZnO weren't checked against measurements.", "Against denser k-meshes, in three alloys, the semilocal permittivities, stiffnesses and e33 moved by 0.2% at most, and the shears' e by under 2%.", "In 8 polar cells VASP, along our DFT code's patterns of shifts, differed on average by 12.6% in the ions' part of ε33, 1.2% in e33 and 0.3% in C33.", "In 12 nitride alloys, the standard deviation between two or three quasi-random arrangements was 0 to 8% in e33, 1 to 12% in d33f and 0 to 5% in ε33."], "phases": {"wurtzite": {"static_permittivity_33": {"r²SCAN+rVV10": 9.23, "r²SCAN": 9.26, "PBEsol": 9.87, "LDA": 9.6, "HSE06": 9.22}, "static_permittivity_11": {"r²SCAN+rVV10": 7.87, "r²SCAN": 7.9, "PBEsol": 8.35, "LDA": 8.15, "HSE06": 7.82}, "optical_permittivity_33": {"r²SCAN+rVV10": 4.4, "r²SCAN": 4.38, "PBEsol": 4.79, "LDA": 4.69, "HSE06": 4.32}, "optical_permittivity_11": {"r²SCAN+rVV10": 4.21, "r²SCAN": 4.2, "PBEsol": 4.56, "LDA": 4.47, "HSE06": 4.15}, "e33_C_per_m2": {"r²SCAN+rVV10": 1.49, "r²SCAN": 1.44, "PBEsol": 1.57, "LDA": 1.64, "HSE06": 1.52}, "e31_C_per_m2": {"r²SCAN+rVV10": -0.59, "r²SCAN": -0.56, "PBEsol": -0.63, "LDA": -0.66, "HSE06": -0.59}, "e15_C_per_m2": {"r²SCAN+rVV10": -0.29, "r²SCAN": -0.28, "PBEsol": -0.33, "LDA": -0.35, "HSE06": -0.3}, "d33_pm_per_V": {"r²SCAN+rVV10": 5.0, "r²SCAN": 4.8, "PBEsol": 5.9, "LDA": 5.8, "HSE06": 5.2}, "d31_pm_per_V": {"r²SCAN+rVV10": -2.0, "r²SCAN": -2.0, "PBEsol": -2.4, "LDA": -2.4, "HSE06": -2.1}, "d15_pm_per_V": {"r²SCAN+rVV10": -2.4, "r²SCAN": -2.2, "PBEsol": -2.9, "LDA": -3.0, "HSE06": -2.5}, "d33f_pm_per_V": {"r²SCAN+rVV10": 3.83, "r²SCAN": 3.72, "PBEsol": 4.4, "LDA": 4.37, "HSE06": 3.94}, "e31f_C_per_m2": {"r²SCAN+rVV10": -1.0, "r²SCAN": -0.96, "PBEsol": -1.1, "LDA": -1.15, "HSE06": -1.03}, "thickness_coupling_kt2_percent": {"r²SCAN+rVV10": 6.5, "r²SCAN": 6.1, "PBEsol": 7.3, "LDA": 7.8, "HSE06": 6.8}, "C33_GPa": {"r²SCAN+rVV10": 388, "r²SCAN": 387, "PBEsol": 358, "LDA": 374, "HSE06": 385}, "C11_GPa": {"r²SCAN+rVV10": 412, "r²SCAN": 410, "PBEsol": 382, "LDA": 400, "HSE06": 411}, "C12_GPa": {"r²SCAN+rVV10": 141, "r²SCAN": 139, "PBEsol": 137, "LDA": 145, "HSE06": 142}, "C13_GPa": {"r²SCAN+rVV10": 108, "r²SCAN": 106, "PBEsol": 108, "LDA": 114, "HSE06": 111}, "C44_GPa": {"r²SCAN+rVV10": 124, "r²SCAN": 124, "PBEsol": 112, "LDA": 117, "HSE06": 124}, "sound_speed_along_c_km_per_s": {"r²SCAN+rVV10": 11.24, "r²SCAN": 11.22, "PBEsol": 10.88, "LDA": 11.02, "HSE06": 11.2}, "gap_eV": {"r²SCAN+rVV10": 4.9, "r²SCAN": 4.91, "PBEsol": 4.12, "LDA": 4.42, "HSE06": 5.63}, "lattice_constants_A": {"r²SCAN+rVV10": [3.093, 4.956], "r²SCAN": [3.097, 4.962], "PBEsol": [3.102, 4.966], "LDA": [3.078, 4.927], "HSE06": [3.094, 4.951]}, "what_explains_them_in_r²SCAN+rVV10": {"c_over_a": 1.602, "mean_u": 0.3816, "least_and_most_buckling_of_a_column_A": [0.56, 0.72], "volume_per_cation_site_A3": 20.53, "density_g_per_cm3": 3.288, "by_element": {"Al": {"coordination": 4.0, "bond_A": 1.887, "bader_charge_e": 2.5, "born_charge_11_33_e": [2.53, 2.69], "shift_against_N_pm_per_MV_per_cm": 0.2, "shift_against_N_pm_per_percent_of_strain": 0.94}, "B": {"coordination": 4.0, "bond_A": 1.67, "bader_charge_e": 2.19, "born_charge_11_33_e": [2.39, 2.34], "shift_against_N_pm_per_MV_per_cm": 0.2, "shift_against_N_pm_per_percent_of_strain": -0.16}, "N": {"coordination": 4.0, "bond_A": 1.879, "bader_charge_e": -2.49, "born_charge_11_33_e": [-2.53, -2.68]}}, "effective_polar_frequency_11_33_per_cm": [676, 624], "ions'_part_of_the_permittivity_33": {"linear": 4.84, "between fields of ±1 MV/cm": 4.83}, "with_the_ions_clamped": {"e33_C_per_m2": -0.43, "C33_GPa": 479}, "ions'_part_of_e33_C_per_m2": {"linear": 1.92, "between strains of ±0.5%": 1.92}}}}, "changes": {"from": "AlN, stress-free", "the wurtzite phase's static permittivity along c": {"r²SCAN+rVV10": 0.08, "r²SCAN": 0.09, "PBEsol": 0.08, "LDA": 0.07, "HSE06": 0.07, "methods_agree_on_the_sign": "yes"}, "the wurtzite phase's e33, in C/m²": {"r²SCAN+rVV10": -0.02, "r²SCAN": -0.02, "PBEsol": -0.02, "LDA": 0.0, "HSE06": -0.01, "methods_agree_on_the_sign": "too close to tell"}, "the wurtzite phase's d33 with its plane clamped, in pm/V": {"r²SCAN+rVV10": -0.09, "r²SCAN": -0.09, "PBEsol": -0.08, "LDA": -0.06, "HSE06": -0.08, "methods_agree_on_the_sign": "yes"}, "the wurtzite phase's thickness coupling kt², in %": {"r²SCAN+rVV10": -0.3, "r²SCAN": -0.3, "PBEsol": -0.3, "LDA": -0.1, "HSE06": -0.3, "methods_agree_on_the_sign": "too close to tell"}, "the wurtzite phase's C33, in GPa": {"r²SCAN+rVV10": 4, "r²SCAN": 3, "PBEsol": 4, "LDA": 3, "HSE06": 4, "methods_agree_on_the_sign": "yes"}}, "r²SCAN+rVV10_structure_of_the_wurtzite_phase": {"cell_A": [[9.279, 0.0, 0.0], [0.0, 10.715, 0.0], [0.0, 0.0, 9.912]], "fractional_positions": {"Al": "0.0013 0.9994 0.9998; 0.1680 0.2488 0.9997; 0.0001 0.1665 0.2499; 0.1674 0.4155 0.2502; 0.0040 0.0013 0.5001; 0.1681 0.2445 0.5004; 0.9998 0.1666 0.7505; 0.1667 0.4160 0.7501; 0.0005 0.5001 0.0005; 0.1671 0.7516 0.9997; 0.0009 0.6676 0.2502; 0.1709 0.9189 0.2540; 0.0019 0.5004 0.4998; 0.1711 0.7538 0.5004; 0.0006 0.6671 0.7500; 0.1685 0.9178 0.7437; 0.3333 0.9999 0.9981; 0.4987 0.2488 0.9997; 0.3333 0.1620 0.2539; 0.4992 0.4156 0.2502; 0.4986 0.2445 0.5004; 0.3333 0.1646 0.7439; 0.4999 0.4160 0.7501; 0.3333 0.4999 0.0002; 0.4996 0.7516 0.9997; 0.3333 0.6669 0.2498; 0.4958 0.9189 0.2540; 0.3333 0.4989 0.5004; 0.4955 0.7538 0.5004; 0.3333 0.6664 0.7505; 0.4982 0.9178 0.7437; 0.6654 0.9994 0.9998; 0.8333 0.2502 0.0002; 0.6665 0.1665 0.2499; 0.8333 0.4172 0.2504; 0.6627 0.0013 0.5001; 0.8333 0.2507 0.5002; 0.6669 0.1666 0.7505; 0.8333 0.4173 0.7499; 0.6662 0.5001 0.0005; 0.8333 0.7499 0.0001; 0.6658 0.6676 0.2502; 0.8333 0.9165 0.2502; 0.6648 0.5004 0.4998; 0.8333 0.7505 0.5004; 0.6661 0.6671 0.7500; 0.8333 0.9169 0.7499", "B": "0.3334 0.0003 0.5036", "N": "0.0017 0.9990 0.1922; 0.1686 0.2484 0.1919; 0.9993 0.1669 0.4404; 0.1682 0.4130 0.4413; 0.9997 0.0004 0.6903; 0.1662 0.2495 0.6906; 0.0001 0.1665 0.9416; 0.1668 0.4159 0.9413; 0.0008 0.5002 0.1918; 0.1671 0.7523 0.1919; 0.0026 0.6694 0.4414; 0.1851 0.9262 0.4478; 0.0005 0.5002 0.6908; 0.1673 0.7499 0.6905; 0.0006 0.6670 0.9413; 0.1679 0.9175 0.9361; 0.3333 0.9999 0.1869; 0.4980 0.2484 0.1919; 0.3333 0.1473 0.4478; 0.4985 0.4130 0.4413; 0.3333 0.0000 0.6700; 0.5005 0.2495 0.6906; 0.3333 0.1651 0.9361; 0.4999 0.4159 0.9413; 0.3333 0.5001 0.1910; 0.4995 0.7523 0.1919; 0.3333 0.6656 0.4405; 0.4815 0.9262 0.4478; 0.3333 0.4997 0.6914; 0.4993 0.7499 0.6905; 0.3333 0.6668 0.9416; 0.4987 0.9175 0.9361; 0.6650 0.9990 0.1922; 0.8333 0.2502 0.1911; 0.6674 0.1669 0.4404; 0.8333 0.4183 0.4413; 0.6670 0.0004 0.6903; 0.8333 0.2504 0.6913; 0.6666 0.1665 0.9416; 0.8333 0.4172 0.9412; 0.6658 0.5002 0.1918; 0.8333 0.7498 0.1911; 0.6640 0.6694 0.4414; 0.8333 0.9174 0.4413; 0.6661 0.5003 0.6908; 0.8333 0.7500 0.6913; 0.6661 0.6670 0.9413; 0.8333 0.9169 0.9414"}}, "run_times": ["one phase's search with PET-MAD, and its r²SCAN+rVV10 relaxations in our DFT code (96 atoms): 119 s on 4 vCPUs (AMD EPYC).", "one phase's search with PET-MAD, and its r²SCAN+rVV10 relaxations in our DFT code (96 atoms): 96 s on 8 vCPUs (AMD EPYC).", "r²SCAN+rVV10 relaxations and responses to fields and strains, for 1 phase, in our DFT code (96 atoms): 973 s on 8 vCPUs (AMD EPYC).", "the phases relaxed again in r²SCAN, in our DFT code, with steps from PET-MAD (96 atoms): 47 s on 4 vCPUs (AMD EPYC).", "r²SCAN relaxations and responses to fields and strains, for 1 phase, in our DFT code (96 atoms): 519 s on 8 vCPUs (AMD EPYC).", "the phases relaxed again in PBEsol, in our DFT code, with steps from PET-MAD (96 atoms): 41 s on 4 vCPUs (AMD EPYC).", "PBEsol relaxations and responses to fields and strains, for 1 phase, in our DFT code (96 atoms): 359 s on 8 vCPUs (AMD EPYC).", "the phases relaxed again in LDA, in our DFT code, with steps from PET-MAD (96 atoms): 29 s on 4 vCPUs (AMD EPYC).", "LDA relaxations and responses to fields and strains, for 1 phase, in our DFT code (96 atoms): 275 s on 8 vCPUs (AMD EPYC).", "HSE06 relaxations and responses to fields and strains, for 1 phase, in our DFT code (96 atoms): 91 s on one H200."]}